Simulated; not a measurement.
{"formula": "C16H6O8Pb2", "space_group": "C2/m", "property": "point defect", "of": {"defect": "S on O's site", "site": ["O", "8j", 0.2047, 0.1908, 0.7917]}, "method": {"name": "HSE06 supercell at one k-point, with the atoms held where r²SCAN+rVV10 left them after a search in PBEsol, and corrected for its size", "program": "VASP 6.6.1, with our DFT code for the band gap and the permittivities, and pydefect 0.10.1 for the correction", "known_error": "This sort of defect wasn't checked systematically, but donors' levels deeper than 0.1 eV were 0.3 eV from measured ones on average, and anion vacancies' 0.5 eV; it binds localised holes less deeply than our study in r²SCAN, by up to 2 eV in the widest gaps."}, "notes": ["Charges from +2 to −2 were calculated, in a supercell of 96 atoms whose images lie 9.5 Å apart. There, at one mean-value k-point, away from Γ, VASP relaxed 16 defect structures with PBEsol, and then, with r²SCAN+rVV10, the best at each charge that the defect held. A relaxation stops, often at its first step in the second functional, once it is predicted to gain under 4 meV more in the first or 8 meV in the second, and that gain is counted. One that runs out of steps may have up to 50 meV left. The size correction (after Kumagai and Oba) uses a static permittivity of 5.8 to 9.5 by axis. Of two sites it is on the one that is lowest at a charge of 0, by 0.39 eV in PBEsol. Its other charges were started only there, and on another site its levels may differ.", "VASP then ran HSE06 on three of the defect's structures and on the perfect cell, with the atoms held. Those are the states that were stable in r²SCAN or might become so, and the hybrid hasn't tested any other charge. The valence-band top is the perfect cell's highest level, moved by r²SCAN's step from its k-point to the true top, and the gap of 3.3 eV is HSE06's by our DFT code. These values leave out spin–orbit coupling, which hardly changes the ground state's gap.", "An electron that might trap itself beside it wasn't sought.", "The remaining notes are on the crystal's structure and ground state.", "The gap in r²SCAN+rVV10 is typically 20 to 30% too narrow, by our tests."], "caution": "Some of these results are doubtful; see the notes after them.", "structure": {"cell": {"a": 9.13, "b": 18.686, "c": 4.608, "beta": 117.89}, "sites": [["Pb", "4g", 0, 0.2254, 0], ["H", "4i", 0.113, 0, 0.396], ["H", "8j", 0.0911, 0.3847, 0.7246], ["C", "4i", 0.1986, 0, 0.6556], ["C", "4i", 0.4344, 0, 0.3263], ["C", "8j", 0.1305, 0.4361, 0.8449], ["C", "8j", 0.1889, 0.1323, 0.6407], ["C", "8j", 0.2466, 0.4358, 0.1757], ["O", "8j", 0.1202, 0.1274, 0.3308], ["O", "8j", 0.2047, 0.1908, 0.7917]], "relaxed_in": "r²SCAN+rVV10", "starting_structure": "a measured one from the Crystallography Open Database"}, "values": {"stable_charges": null, "transition_levels": null}, "ground_state": {"method": "r²SCAN+rVV10", "program": "our DFT code", "energy_above_hull_meV_per_atom": 172, "magnetic_order": "none"}, "notes_on_the_results": {"notes": ["Its levels in HSE06 aren't settled, since the study in r²SCAN, with self-interaction taken out, traps a hole on it, and the hybrid binds it less than that study does, and by under 0.6 eV if at all, on a structure from that study.", "Counting from the valence-band top, the study from r²SCAN+rVV10's energies, in the same gap, has (+1/0) at 0.36 eV; (0/−1) at 2.92 eV. That study's energy at a charge of +1 isn't plain r²SCAN's, whose self-interaction tends to spread a carrier. The trapped hole's energy is taken from its orbital, as calculated in the same structure without that carrier.", "These further numbers aren't settled. By HSE06's own states, at +1, 0 and −1, (+1/0) lies 0.37 eV inside the valence band, and (0/−1) lies 0.12 eV below the conduction-band bottom."]}, "run_times": {"this_property": ["Our DFT code, r²SCAN single point (32 atoms, 36 k-points): 16 s on 4 vCPUs (AMD EPYC).", "Our DFT code, r²SCAN single point (32 atoms, 120 k-points): 10 s on 16 vCPUs (AMD EPYC).", "Our DFT code, r²SCAN single point with band energies, 3 runs (32 atoms, 36 k-points): from 9 s (bands at 33 k-points) to 14 s (bands at 99 k-points) on 16 vCPUs (AMD EPYC), summing to 32 s.", "Our DFT code, HSE06 single point with band energies (32 atoms, 36 k-points, bands at 1 k-point): 2.1 min on 16 vCPUs (AMD EPYC).", "Our DFT code, r²SCAN single point with band energies (32 atoms, 63 k-points, bands at 4 k-points): 6 s on 16 vCPUs (AMD EPYC).", "Our DFT code, r²SCAN DFPT Γ-point phonons, permittivity and Born charges with their ground state (32 atoms, 54 k-points, further k-points of its own for the field's response): 73 s on 16 vCPUs (AMD EPYC).", "pydefect, finite-size charge corrections, 23 runs: 2 to 12 s each on 4 vCPUs, summing to 1.7 min.", "Its runs, timed or not, include those on the perfect crystal, and the semilocal search for the defect's structures."]}}